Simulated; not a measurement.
{"formula": "Cu6SnWSe8", "space_group": "F-43m", "property": "point defect", "of": {"defect": "F on Se's site", "site": ["Se", "16e", 0.3816, 0.3816, 0.3816]}, "method": {"name": "r²SCAN supercell at one k-point, searched from several starting structures in PBEsol, corrected for its size, and set against HSE06's band edges", "program": "VASP 6.6.1, with our DFT code for the band edges and the permittivity, and pydefect 0.10.1 for the correction"}, "notes": ["F₂ is taken as no richer than at 1000 K and 1 bar, and all else is at 0 K.", "Only the nearest neighbours are listed, so longer bonds may be left out.", "The remaining notes are on the crystal's structure and ground state.", "r²SCAN puts Cu's and Ag's filled d levels too high, so such a compound's gap is typically 0.6 to 1.1 eV too narrow, and can close."], "caution": "The crystal's structure or ground state is in some doubt; see the notes after the results.", "values": {"host_band_gap_eV": 1.05, "stable_charges": [1, 0], "transition_levels": [{"charges": "+1/0", "above_valence_band_eV": 1.03, "below_conduction_band_eV": 0.02, "kind": "shallow donor"}], "formation_energy_with_fermi_level_at_valence_band_top_eV": {"+1": 0.51, "0": 1.54, "-1": 2.61}, "formation_energy_with_fermi_level_in_mid_gap_eV": 1.04, "growth_for_these_energies": {"favours_the_defect": "most", "chemical_potentials_from_elements_at_0_K_eV": {"F": -3.26, "Se": -0.56}, "in_equilibrium_with": ["elemental Cu", "solid Sn₃F₈ from the Materials Project", "solid WF₆ from the Materials Project", "solid WSe₂ from the Materials Project"]}}, "structure": {"cell": {"a": 11.293}, "sites": [["Cu", "24f", 0.2468, 0, 0], ["Sn", "4c", 0.25, 0.25, 0.25], ["W", "4a", 0, 0, 0], ["Se", "16e", 0.3816, 0.3816, 0.3816], ["Se", "16e", 0.8775, 0.8775, 0.8775]], "relaxed_in": "r²SCAN", "starting_structure": "a calculated one from the Open Quantum Materials Database"}, "ground_state": {"method": "r²SCAN", "program": "our DFT code", "energy_above_hull_meV_per_atom": 0, "magnetic_order": "none"}, "notes_on_the_results": {"notes": ["Charges from +1 to −1 were calculated, in a supercell of 64 atoms whose images lie 11.3 Å apart. There, at one mean-value k-point, away from Γ, VASP relaxed twelve defect structures with PBEsol, and then, with r²SCAN, the best at each charge that the defect held. A relaxation stops, often at its first step in the second functional, once it is predicted to gain under 4 meV more in the first or 8 meV in the second, and that gain is counted. One that runs out of steps may have up to 50 meV left. The size correction (after Kumagai and Oba) uses a static permittivity of 9.5, from our DFT code's perturbation theory with r²SCAN. That functional gives this crystal a direct gap of only 0.38 eV, so the permittivity is a rough one, from a coarse k-mesh that avoids the points of high symmetry. Of two sites it is on the one that is lowest at a charge of +1, by 1.01 eV in PBEsol. Its other charges were started only there, and on another site its levels may differ.", "Aligned by the mean electrostatic potential, HSE06's valence-band top lies 0.54 eV below r²SCAN's, and its conduction-band bottom 0.12 eV above r²SCAN's, whose gap is 0.39 eV with the supercell's settings. These values leave out spin–orbit coupling, which narrows the ground state's gap by 0.03 eV. Unless it is said below, a deep level stays put while those edges move, so its depth changes by that edge's shift.", "The level (+1/0) is shallow: no deeper state of its electron was found by a search that began in PBEsol, and a hydrogen-like model with a calculated band mass of 0.15 free-electron masses binds it by roughly 0.023 eV. No negative state was found to be stable in the gap (though −1 misses by only 0.01 eV).", "At a charge of +1, it has 1 Sn at 1.98 Å, where Se had 3 Cu at 2.43 Å and 1 Sn at 2.57 Å (of which 3 Cu are now 3.17 to 3.27 Å away), and lies 0.7 Å off the site.", "At a charge of −1 it or the atoms near it can rearrange, but the best such structure that was found misses being stable by 0.01 eV where it comes nearest: it has 2 Cu at 2.08 Å and 1 Sn at 2.60 Å, where Se had 3 Cu at 2.43 Å and 1 Sn at 2.57 Å (of which 1 Cu is now 3.57 Å away), and lies 0.9 Å off the site.", "The remaining notes are on the crystal's structure and ground state.", "The ground state's band edges weren't searched for again with spin–orbit coupling, so its gap with that may be too wide."], "on_the_method": {"known_error": "Twenty donors' levels were 0.15 eV from measured ones on average, but the seven deeper than 0.1 eV were 0.4 off and the worst 1.4; formation energies were 0.5 eV off for Schottky and Frenkel pairs, nearly all in halides, and a like calculation of neutral oxygen vacancies was 0.8 eV off."}}, "run_times": {"this_property": ["Our DFT code, r²SCAN single point (16 atoms, 3×3×3 k-mesh): 7 s on 4 vCPUs (AMD EPYC).", "Our DFT code, HSE06 single point (16 atoms, 4×4×4 k-mesh): 77 s on 16 vCPUs (AMD EPYC).", "Our DFT code, r²SCAN single point with band energies (16 atoms, 4×4×4 k-mesh, bands at 4 k-points): 15 s on 4 vCPUs (AMD EPYC).", "Our DFT code, r²SCAN DFPT permittivity and Born charges with their ground state (16 atoms, 3×3×3 k-mesh): 2.1 min on 16 vCPUs (AMD EPYC).", "Our DFT code, r²SCAN DFPT Γ-point phonons with their ground state (16 atoms, 3×3×3 k-mesh): 19 min on 16 vCPUs (AMD EPYC).", "pydefect, finite-size charge corrections, 11 runs: 2 to 3 s each on 4 vCPUs (AMD EPYC), summing to 28 s.", "Its runs, timed or not, include those on the perfect crystal, and any on an element, but not those behind its hull of competing phases."]}}